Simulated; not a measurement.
{"material": "amorphous Si₀.₈Nd₀.₂O₁.₉ on GaN", "family": "amorphous insulators on GaN and silicon carbide", "design": {"channel": "GaN", "host": "Si", "guest": "Nd", "share": 0.2, "nitrogen": 0}, "what": "one cell of amorphous Si₀.₈Nd₀.₂O₁.₉", "formula": "Nd8O76Si32", "method": "Quenched from the melt with the learned potential PET-MAD, which also gave the vibrations, and relaxed with its cell in r²SCAN (our DFT code). The gap with vibrations is from one snapshot, so its difference from the gap at rest is noisy. A gap is at Γ. It passes over one filled level for every 20 anions, and up to as many empty ones that are spread over fewer than ten atoms. The optical permittivity is from r²SCAN in VASP.", "check_against_measurements": {"summary": "Barriers for holes were compared with 18 photoemission values from three groups, mostly of simple oxides on GaN. A change of insulator within one group's values was 0.63 eV off, against 1.03 eV for predicting no change, but among the metal oxides alone it was hardly better than predicting no change. Barriers for electrons failed the same check (1.6 eV off, no better than no change), and oxynitrides, the interface's own dipole and the other properties are unchecked.", "properties": {"barrier for holes": {"bar": "missed, with an error in a change of 0.63 eV, where 0.5 was allowed and predicting no change gives 1.03", "least_change_taken_as_resolved": "0.65 eV"}}, "failed": {"barrier for electrons": "an error in a change of 1.63 eV, against a bar of 0.50 and 1.60 for predicting no change"}}, "known_limit": "Against 12 measured cases on GaN and SiC, ten of this method's conduction edges were within about 0.8 eV, as often high as low. MgO's was about 3 eV too low, and that of an oxide of Al and Ti 1.5 eV too high. So a change in the barrier for electrons between insulators was no better than predicting none. Where our DFT code holds a lanthanide's 4f shell in the core, it uses pslibrary's PAW files with an added f projector. That projector was set by agreement with VASP, so a repeat in VASP isn't wholly independent.", "caveats": ["The learned potential treated Nd as La. DFT has Nd with its 4f shell in the core, so the edges leave out any 4f levels.", "By our own rule, a cell is partly crystallised if its cations' strongest Bragg peak is over half a perfect crystal's. Glassy ones have 0.15 to 0.4 of it, and some lie between.", "The hybrid's gaps of these glasses can miss those of real films by about 2 eV either way. Silica's is 9.9 eV against a measured 8.9 (Afanas'ev and Stesmans, 2000), and MgO's barriers on GaN are 2.3 eV for holes and 0.1 for electrons, against a measured 1.2 and 2.8 (Supardan and colleagues, 2019)."], "quench_ps": 13.8, "partly_crystallised": false, "density_g_cm3": 3.151, "optical_permittivity_zz": 2.496, "gap_ev": {"r2scan": 4.887, "hse06": 5.957, "dielectric_dependent_pbe0": 8.176, "dielectric_dependent_pbe0_with_vibrations": 7.898}, "cations": {"Nd": {"anions_around": 6.25, "median_bond_angstrom": 2.411}, "Si": {"anions_around": 4.0, "median_bond_angstrom": 1.623}}, "largest_force_left_ev_angstrom": 0.035, "structure_from_learned_potential": {"lattice_angstrom": [[12.027, 0.0, 0.0], [0.0, 12.027, 0.0], [0.0, 0.0, 12.027]], "sites_fractional": [["O", 0.8603, 0.1804, 0.6683], ["Si", 0.936, 0.5385, 0.41], ["O", 0.7407, 0.9264, 0.5283], ["Si", 0.1678, 0.1234, 0.9032], ["Si", 0.9304, 0.0602, 0.9818], ["O", 0.7794, 0.7135, 0.5132], ["O", 0.3823, 0.4791, 0.3521], ["Si", 0.7091, 0.2463, 0.4517], ["Nd", 0.3643, 0.9819, 0.7231], ["O", 0.5666, 0.9169, 0.915], ["O", 0.3715, 0.8239, 0.9842], ["O", 0.0349, 0.2662, 0.5526], ["O", 0.2949, 0.595, 0.7663], ["O", 0.743, 0.3124, 0.0985], ["Si", 0.4941, 0.9174, 0.1792], ["O", 0.5394, 0.6879, 0.9255], ["O", 0.4312, 0.6205, 0.5168], ["Si", 0.7486, 0.211, 0.0015], ["O", 0.1654, 0.0055, 0.3669], ["O", 0.4842, 0.1077, 0.8673], ["O", 0.657, 0.2906, 0.5694], ["Si", 0.4643, 0.5112, 0.4507], ["O", 0.9467, 0.7984, 0.1774], ["Si", 0.1839, 0.5429, 0.814], ["O", 0.2407, 0.1952, 0.9942], ["O", 0.6706, 0.5778, 0.6557], ["Si", 0.6975, 0.4676, 0.3532], ["Nd", 0.2138, 0.4721, 0.2777], ["O", 0.2221, 0.1532, 0.2128], ["Si", 0.2118, 0.0236, 0.4904], ["O", 0.1268, 0.3334, 0.1417], ["Nd", 0.465, 0.6295, 0.6977], ["Si", 0.4397, 0.3801, 0.0617], ["O", 0.8763, 0.6534, 0.6969], ["O", 0.2173, 0.3367, 0.6319], ["Si", 0.927, 0.1924, 0.5501], ["O", 0.3328, 0.3364, 0.1302], ["O", 0.8575, 0.0876, 0.873], ["O", 0.695, 0.7925, 0.6947], ["O", 0.8446, 0.2448, 0.4579], ["Si", 0.4575, 0.2392, 0.8379], ["O", 0.7271, 0.4853, 0.2208], ["Si", 0.8315, 0.8338, 0.4915], ["O", 0.5654, 0.9693, 0.2797], ["Si", 0.125, 0.0598, 0.2461], ["O", 0.3369, 0.2365, 0.7818], ["Si", 0.9148, 0.8035, 0.0446], ["Si", 0.8712, 0.7527, 0.277], ["O", 0.478, 0.4131, 0.5535], ["O", 0.896, 0.4375, 0.6979], ["O", 0.1537, 0.5847, 0.9384], ["O", 0.8583, 0.1462, 0.0645], ["Si", 0.665, 0.4235, 0.1183], ["Si", 0.4774, 0.8095, 0.9081], ["O", 0.3303, 0.9715, 0.5222], ["O", 0.3769, 0.8716, 0.22], ["O", 0.7284, 0.0119, 0.7247], ["O", 0.9788, 0.5076, 0.0686], ["O", 0.0769, 0.5642, 0.7329], ["Si", 0.001, 0.9639, 0.5913], ["O", 0.4615, 0.1848, 0.5496], ["O", 0.1335, 0.9629, 0.5862], ["O", 0.9532, 0.9885, 0.7139], ["O", 0.4785, 0.0175, 0.0835], ["O", 0.5454, 0.9502, 0.6213], ["O", 0.8083, 0.4948, 0.4223], ["O", 0.6548, 0.5116, 0.0171], ["O", 0.5528, 0.4972, 0.8276], ["O", 0.4362, 0.5088, 0.0191], ["Si", 0.2181, 0.3011, 0.7603], ["Si", 0.7544, 0.6782, 0.6439], ["Si", 0.5474, 0.0389, 0.971], ["O", 0.544, 0.3735, 0.1469], ["O", 0.574, 0.8173, 0.1228], ["O", 0.0016, 0.1159, 0.2578], ["O", 0.95, 0.8469, 0.5526], ["O", 0.1482, 0.631, 0.1473], ["O", 0.6746, 0.1259, 0.4104], ["Nd", 0.9456, 0.3608, 0.1727], ["Si", 0.7074, 0.8152, 0.1337], ["Si", 0.9617, 0.5485, 0.6667], ["Si", 0.2268, 0.2475, 0.1171], ["O", 0.5906, 0.5286, 0.3989], ["O", 0.9895, 0.5529, 0.5319], ["O", 0.1884, 0.3466, 0.4112], ["O", 0.2164, 0.154, 0.5187], ["O", 0.1305, 0.9622, 0.1569], ["O", 0.7568, 0.9374, 0.1588], ["O", 0.0042, 0.4599, 0.3257], ["O", 0.232, 0.0172, 0.8575], ["O", 0.5346, 0.2865, 0.7357], ["O", 0.9528, 0.0635, 0.5102], ["O", 0.004, 0.7188, 0.9929], ["Si", 0.5192, 0.292, 0.5964], ["Nd", 0.234, 0.8168, 0.1093], ["Nd", 0.7216, 0.4041, 0.7494], ["Si", 0.6706, 0.9177, 0.6476], ["O", 0.4679, 0.3039, 0.9537], ["O", 0.6522, 0.117, 0.005], ["O", 0.0535, 0.1055, 0.9727], ["O", 0.857, 0.8614, 0.3615], ["O", 0.7458, 0.7289, 0.2345], ["O", 0.934, 0.9294, 0.0021], ["O", 0.6778, 0.3336, 0.3555], ["Si", 0.5441, 0.5545, 0.9464], ["Nd", 0.5012, 0.0273, 0.4428], ["O", 0.2029, 0.4088, 0.8352], ["O", 0.932, 0.6592, 0.3471], ["Nd", 0.8181, 0.0511, 0.2832], ["Si", 0.848, 0.0679, 0.7433], ["Si", 0.1666, 0.2795, 0.5206], ["Si", 0.0682, 0.604, 0.0407], ["O", 0.1317, 0.2049, 0.7989], ["O", 0.4382, 0.8144, 0.7776], ["O", 0.7838, 0.7709, 0.0282], ["O", 0.7517, 0.2795, 0.8901]]}, "structure_after_r2scan": {"lattice_angstrom": [[11.919, 0.339, 0.069], [0.339, 11.895, 0.307], [0.069, 0.307, 12.168]], "sites_fractional": [["O", 0.8619, 0.1687, 0.6507], ["Si", 0.9337, 0.5293, 0.4107], ["O", 0.7368, 0.9303, 0.5394], ["Si", 0.1729, 0.1355, 0.9002], ["Si", 0.9425, 0.0647, 0.9772], ["O", 0.7741, 0.7163, 0.5175], ["O", 0.3635, 0.5037, 0.3631], ["Si", 0.7115, 0.2443, 0.4406], ["Nd", 0.3711, 0.0175, 0.7122], ["O", 0.5598, 0.9161, 0.9249], ["O", 0.3589, 0.8254, 0.9866], ["O", 0.0375, 0.2554, 0.5373], ["O", 0.2729, 0.6275, 0.769], ["O", 0.7465, 0.3079, 0.1032], ["Si", 0.4747, 0.9187, 0.1868], ["O", 0.5319, 0.694, 0.9196], ["O", 0.428, 0.6264, 0.5294], ["Si", 0.741, 0.2082, 0.0073], ["O", 0.1838, 0.0337, 0.3687], ["O", 0.4884, 0.1128, 0.8695], ["O", 0.6577, 0.2741, 0.5608], ["Si", 0.4552, 0.523, 0.454], ["O", 0.9493, 0.8014, 0.1857], ["Si", 0.1782, 0.5466, 0.8098], ["O", 0.2449, 0.2109, 0.9813], ["O", 0.6603, 0.5771, 0.6535], ["Si", 0.6865, 0.4767, 0.3434], ["Nd", 0.2131, 0.4554, 0.2786], ["O", 0.2308, 0.146, 0.1907], ["Si", 0.2298, 0.0127, 0.4902], ["O", 0.1243, 0.3368, 0.1358], ["Nd", 0.4474, 0.6515, 0.7051], ["Si", 0.435, 0.3828, 0.0513], ["O", 0.8686, 0.6377, 0.6982], ["O", 0.2099, 0.3364, 0.6193], ["Si", 0.9318, 0.1829, 0.5353], ["O", 0.3304, 0.3389, 0.1238], ["O", 0.8896, 0.1017, 0.8595], ["O", 0.6922, 0.7863, 0.7035], ["O", 0.8486, 0.2434, 0.4427], ["Si", 0.4566, 0.244, 0.8324], ["O", 0.7095, 0.4906, 0.2102], ["Si", 0.8304, 0.8345, 0.5], ["O", 0.5236, 0.9717, 0.2928], ["Si", 0.1328, 0.0686, 0.2456], ["O", 0.3405, 0.2317, 0.7675], ["Si", 0.9162, 0.8084, 0.0543], ["Si", 0.876, 0.7555, 0.2882], ["O", 0.476, 0.408, 0.5409], ["O", 0.8874, 0.4192, 0.7075], ["O", 0.1333, 0.56, 0.9348], ["O", 0.8588, 0.1402, 0.0575], ["Si", 0.6602, 0.421, 0.1127], ["Si", 0.4649, 0.82, 0.9082], ["O", 0.3547, 0.9648, 0.5195], ["O", 0.3611, 0.8589, 0.2136], ["O", 0.7638, 0.989, 0.7422], ["O", 0.9684, 0.5142, 0.0848], ["O", 0.071, 0.5452, 0.7277], ["Si", 0.0151, 0.949, 0.582], ["O", 0.4608, 0.1777, 0.5571], ["O", 0.1463, 0.9282, 0.5596], ["O", 0.9867, 0.9878, 0.7048], ["O", 0.4652, 0.0216, 0.0864], ["O", 0.5607, 0.9753, 0.6528], ["O", 0.8023, 0.4985, 0.4037], ["O", 0.6504, 0.5072, 0.0056], ["O", 0.5398, 0.5061, 0.8219], ["O", 0.4288, 0.5157, 0.0135], ["Si", 0.2209, 0.3082, 0.7489], ["Si", 0.7468, 0.6725, 0.6461], ["Si", 0.5429, 0.0387, 0.9785], ["O", 0.5407, 0.3658, 0.1345], ["O", 0.5728, 0.8258, 0.1401], ["O", 0.0104, 0.1417, 0.2534], ["O", 0.9472, 0.8384, 0.5639], ["O", 0.1562, 0.6158, 0.1413], ["O", 0.6886, 0.1249, 0.3931], ["Nd", 0.9457, 0.3573, 0.1837], ["Si", 0.7061, 0.8269, 0.1515], ["Si", 0.9531, 0.5277, 0.6697], ["Si", 0.2279, 0.2521, 0.1045], ["O", 0.5782, 0.5409, 0.3907], ["O", 0.9753, 0.5286, 0.5354], ["O", 0.2083, 0.3068, 0.402], ["O", 0.2199, 0.1303, 0.5562], ["O", 0.1184, 0.9575, 0.1812], ["O", 0.75, 0.9474, 0.1799], ["O", 0.0095, 0.45, 0.3315], ["O", 0.2404, 0.0319, 0.85], ["O", 0.5352, 0.2894, 0.7287], ["O", 0.9606, 0.0522, 0.4973], ["O", 0.0078, 0.722, 0.0025], ["Si", 0.5195, 0.2863, 0.5906], ["Nd", 0.2241, 0.8106, 0.1134], ["Nd", 0.7066, 0.4008, 0.7464], ["Si", 0.683, 0.9197, 0.6687], ["O", 0.4582, 0.3127, 0.9416], ["O", 0.6488, 0.1117, 0.0135], ["O", 0.067, 0.1057, 0.9804], ["O", 0.8609, 0.8641, 0.371], ["O", 0.7503, 0.7334, 0.251], ["O", 0.9398, 0.9325, 0.0028], ["O", 0.6694, 0.3415, 0.3531], ["Si", 0.5371, 0.5591, 0.9396], ["Nd", 0.5323, 0.022, 0.4596], ["O", 0.2358, 0.4175, 0.8149], ["O", 0.9426, 0.6577, 0.3578], ["Nd", 0.8429, 0.052, 0.2832], ["Si", 0.8738, 0.0613, 0.7392], ["Si", 0.1734, 0.2604, 0.5197], ["Si", 0.0658, 0.5957, 0.0446], ["O", 0.1279, 0.2264, 0.801], ["O", 0.4284, 0.835, 0.7788], ["O", 0.7836, 0.7859, 0.045], ["O", 0.732, 0.2796, 0.8953]]}, "run_times": ["r²SCAN and HSE06 on the channel's crystal in our DFT code (4 atoms): 11 s on 16 vCPUs (Intel Xeon).", "melt, quench and vibrations of the glass with PET-MAD, 6 runs (116 atoms): 2,160 to 2,812 s each on 4 vCPUs (AMD EPYC).", "r²SCAN relaxation of the glass in our DFT code, 6 runs (116 atoms): 204 to 504 s each on 16 vCPUs (AMD EPYC, Intel Xeon).", "levels of the glass in our DFT code, once with HSE06 and twice with dielectric-dependent PBE0, 6 runs (116 atoms): 212 to 333 s each on 16 vCPUs (AMD EPYC).", "melt and quench of the insulator on the channel with PET-MAD, 10 runs (293 atoms): 1,162 to 1,836 s each on 16 vCPUs (AMD EPYC).", "r²SCAN relaxation of the stack in our DFT code, 10 runs (383 atoms): 676 to 1,951 s each on 16 vCPUs (Intel Xeon)."]}